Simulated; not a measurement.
{"formula": "ScTiSbO6", "space_group": "P-31c", "property": "point defect", "of": {"defect": "Nb on Ti's site"}, "method": {"name": "DD-RSH-CAM supercell at one k-point, with the atoms held where r²SCAN left them after a search in PBEsol, and corrected for its size", "program": "Our DFT code for the hybrid's energies, with VASP 6.6.1 for the search and the defect's orbitals, our DFT code for the band gap and the permittivities, and pydefect 0.10.1 for the correction", "known_error": "Seventeen donors' levels were 0.19 eV from measured ones on average, but the six deeper than 0.1 eV were 0.4 off and the worst 1.7. Those checks against measurement, and any on this hybrid's levels in the notes, took its energies from VASP, and weren't repeated with our DFT code's, which are used here."}, "notes": ["Charges from +1 to −1 were calculated, in a supercell of 72 atoms whose images lie 10.2 Å apart. There, at one mean-value k-point, away from Γ, VASP relaxed ten defect structures with PBEsol, and then, with r²SCAN, the best at each charge that the defect held. A relaxation stops, often at its first step in the second functional, once it is predicted to gain under 4 meV more in the first or 8 meV in the second, and that gain is counted. One that runs out of steps may have up to 50 meV left. The size correction (after Kumagai and Oba) uses a static permittivity of 27 to 28 by axis.", "Where Nb has a partly filled d or f shell, its levels are less sure, since its structures and spins come from semilocal functionals, and a hybrid too can misplace such a shell.", "Each charge's spin was chosen at a k-point that splits degenerate levels, and in PBEsol unless another came close there, so a higher one may be the true one. Only the nearest neighbours are listed, so longer bonds may be left out.", "The remaining notes are on the crystal's structure and ground state.", "In a wide-gap oxide of Ti, V, Nb, Ta, Mo or W, the gap in r²SCAN is typically 0 to 15% below the measured edge of absorption, by our tests."], "caution": "Some of these results are doubtful; see the notes after them.", "structure": {"cell": {"a": 5.103, "c": 9.12}, "sites": [["Sc", "2b", 0, 0, 0], ["Ti", "2c", "1/3", "2/3", 0.25], ["Sb", "2d", "2/3", "1/3", 0.25], ["O", "12i", 0.0025, 0.3497, 0.1334]], "relaxed_in": "r²SCAN", "starting_structure": "a calculated one from the Alexandria database"}, "values": {"host_band_gap_eV": 5.78, "stable_charges": [1, 0, -1], "transition_levels": [{"charges": "+1/0", "above_valence_band_eV": 4.57, "below_conduction_band_eV": 1.21}, {"charges": "0/-1", "above_valence_band_eV": 5.34, "below_conduction_band_eV": 0.45}]}, "ground_state": {"method": "r²SCAN", "program": "our DFT code", "energy_above_hull_meV_per_atom": 58, "magnetic_order": "none"}, "notes_on_the_results": {"notes": ["VASP then ran DD-RSH-CAM on four of the defect's structures and on the perfect cell, with the atoms held. Those are the states that were stable in r²SCAN or might become so, with any other spin that lay lowest in PBEsol but that neither of the two could hold, and the hybrid hasn't tested any other charge. The valence-band top is the perfect cell's highest level, moved by r²SCAN's step from its k-point to the true top, and the gap of 5.8 eV is DD-RSH-CAM's by our DFT code. These values leave out spin–orbit coupling, which hardly changes the ground state's gap. DD-RSH-CAM's share of exact exchange falls from 100% at short range to 21% at long range, which is the inverse of the crystal's electronic permittivity, and is half way between at 0.3 Å. Where a band edge is made of d levels whose shell isn't full, DD-RSH-CAM's gap can be far too wide: by 1 to 3 eV in the monoxides from MnO to NiO (Liu et al., 2020, J. Phys.: Condens. Matter 32, 015502). In our tests it is 0.7 eV too wide in TiO₂, whose shell is empty, and in LiCoO₂, whose cobalt has no moment, it is 6.5 eV where HSE06 gives 4.2. Our DFT code then ran each of VASP's DD-RSH-CAM supercells again, with its own PAW files, starting from VASP's spins, and sought no other spin. The hybrid's energies and forces, the potentials for its size corrections and the perfect cell's levels are all our DFT code's. VASP's runs give only the shapes and heights of the defect's orbitals, which decide whether a state counts, and the atoms' shares of the spin.", "As the Fermi level rises through the gap, the defect's charge goes from +1 to 0, then −1. (+1/0) lies 4.57 eV above the valence-band top and 1.21 eV below the conduction-band bottom. (0/−1) lies 5.34 eV above the valence-band top and 0.45 eV below the conduction-band bottom.", "Counting from the valence-band top, the study from r²SCAN's energies, in HSE06's gap of 4.4 eV, has (+1/0) at 3.68 eV; (0/−1) unsettled at 4.20 eV. That puts (+1/0) 0.76 eV below HSE06's conduction-band bottom. That study's energy at a charge of 0 isn't plain r²SCAN's, whose self-interaction tends to spread a carrier. The trapped electron's energy is taken from its orbital, as calculated in the same structure without that carrier. That study's figures are by VASP.", "At a charge of +1, it has 6 O at 2.00 Å, where Ti had 6 O at 1.97 Å. At a charge of 0, with one unpaired electron and 83% of the atoms' spin on one Nb, it has 6 O at 2.02 to 2.11 Å, where Ti had 6 O at 1.97 Å. At a charge of −1, it has 6 O at 1.91 to 2.08 Å, where Ti had 6 O at 1.97 Å.", "At a charge of −1, DD-RSH-CAM leaves a force of 1.3 eV/Å, net of any in the perfect cell, on an atom, so that state might gain up to some tenths of an eV by relaxing. With self-interaction taken out, the study in r²SCAN traps an electron 0.76 eV from the conduction-band bottom, at a charge of 0. Methods can differ by half an eV or more on such a carrier, even on one structure.", "In the study in r²SCAN, the last electron at a charge of −1 is bound hardly more deeply, if at all, than one that traps itself in the perfect crystal, which gains 0.42 eV with its self-interaction avoided. So it may belong or pass to the host, and that charge may not be stable."]}, "run_times": {"this_property": ["Our DFT code, r²SCAN DFPT permittivity and Born charges with their ground state (18 atoms, 48 k-points, further k-points of its own for the field's response): 17 s on 16 vCPUs (AMD EPYC).", "Our DFT code, RPA@r²SCAN dielectric matrix at one q-point with its ground state (18 atoms, 4 k-points, 858 empty bands, 150 eV screening cutoff): 17 s on 16 vCPUs (Intel Xeon).", "Our DFT code, DD-RSH-CAM single point (18 atoms, 32 k-points): 35 s on 16 vCPUs (Intel Xeon).", "Our DFT code, DD-RSH-CAM's screened stand-in single point with band energies (18 atoms, 32 k-points, bands at 1 k-point): 42 s on 16 vCPUs (Intel Xeon).", "Our DFT code, r²SCAN single point (18 atoms, 48 k-points): 11 s on 4 vCPUs (Intel Xeon).", "Our DFT code, HSE06 single point with band energies (18 atoms, 32 k-points, bands at 1 k-point): 31 s on 16 vCPUs (Intel Xeon).", "Our DFT code, r²SCAN single point with band energies (18 atoms, 144 k-points, bands at 4 k-points): 23 s on 4 vCPUs (Intel Xeon).", "Our DFT code, r²SCAN DFPT Γ-point phonons, permittivity and Born charges with their ground state (18 atoms, 48 k-points, further k-points of its own for the field's response): 26 s on 16 vCPUs (AMD EPYC).", "pydefect, finite-size charge corrections, 20 runs: 1 to 3 s each on 4 vCPUs (AMD EPYC), summing to 43 s.", "Our DFT code, DD-RSH-CAM single point of a supercell, 5 runs (72 atoms, 1 k-point): from 6.2 min to 34 min (spin-polarised) on 4 vCPUs (Intel Xeon), summing to 81 min.", "Its runs, timed or not, include those on the perfect crystal, and the semilocal search for the defect's structures."]}}